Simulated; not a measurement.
{"formula": "K2Sr2NpO6", "space_group": "C2/m", "property": "magnetic ground state among collinear orders", "method": {"name": "r²SCAN", "program": "dft", "known_error": "On compounds of Ce, Yb and the actinides in our tests, it told rightly whether a magnet has a net moment or is an antiferromagnet in 29 of 41, and gave moments to 30 of 43 that have no magnetic order."}, "notes": ["The moments are spins alone, and a site's is that within a sphere whose radius is about 0.4 of its atom's shortest bond.", "A label such as O1 counts that element's sites, in the structure's order.", "The values with spin–orbit coupling rest on a further run, with no atom moved and the spins started along c. All the others leave it out. A small change in an actinide's spin doesn't show that the coupling matters little.", "A partly filled 5f shell has several states in r²SCAN, and a calculation can end in one that is up to 0.1 eV per atom above the lowest, with another gap and another ranking of the magnetic orders.", "The moments on neptunium are the spins alone, without the orbital moment, which opposes the spin and is usually as large or larger. The real moments on neptunium, and their order, may be quite different, or they may vanish.", "r²SCAN puts the filled 5f levels of neptunium too high and the empty ones too low, so the real gap may be much wider than r²SCAN's, as it was by 1.5 to 2 eV in our tests of three dioxides.", "With spin–orbit coupling a gap in r²SCAN is usually too narrow, so it needn't be nearer the real one than the gap without."], "caution": "Some of these results are doubtful; see the notes after them.", "values": {"magnetic_order": "ferromagnetic", "kind_of_order_is_decided_in_this_method": false, "net_moment_μB_per_formula_unit": 1.0, "magnetisation_T": 0.056, "site_moments_μB": {"Np": 1.03, "O1": -0.04, "O2": -0.04}, "with_spin_orbit": {"sizes_of_spin_moments_μB": {"Np": 0.95}, "net_spin_moment_μB_per_formula_unit": 0.95}, "without_it_on_the_same_k_points": {"sizes_of_spin_moments_μB": {"Np": 1.03}, "net_spin_moment_μB_per_formula_unit": 1.0}, "list_of_orders": [{"order": "parallel spins", "energy_meV_per_magnetic_atom": 0}, {"order": "spins opposed in none of the Np–Np pairs at 6.17 Å and all at 6.56 Å", "energy_meV_per_magnetic_atom": 0.0}, {"order": "spins opposed in half of the Np–Np pairs at 6.17 Å and none at 6.56 Å", "energy_meV_per_magnetic_atom": 0.1}, {"order": "spins opposed in half of the Np–Np pairs at 6.17 Å and all at 6.56 Å", "energy_meV_per_magnetic_atom": 0.2}, {"order": "spins opposed in all of the Np–Np pairs at 6.17 Å and none at 6.56 Å", "energy_meV_per_magnetic_atom": 0.2}]}, "structure": {"cell": {"a": 6.314, "b": 10.595, "c": 6.558, "beta": 107.85}, "sites": [["K", "4g", 0, 0.1675, 0], ["Sr", "4h", 0, 0.3375, 0.5], ["Np", "2c", 0, 0, 0.5], ["O", "4i", 0.2131, 0, 0.3154], ["O", "8j", 0.1949, 0.1457, 0.6787]], "relaxed_in": "r²SCAN", "starting_structure": "a calculated one from the Alexandria database"}, "ground_state": {"method": "r²SCAN", "program": "dft", "energy_above_hull_meV_per_atom": 25}, "notes_on_the_results": {"notes": ["By their coarse meshes of k-points, the list's energies can be several meV off.", "The lowest orders that were compared lie within 1 meV per magnetic atom of each other, so in this method the crystal would order only below about 10 K, if at all, unless other pairs of spins couple more strongly.", "The magnetic order is undecided, since the lowest states are too close to rank with confidence. One of them has opposed spins and no net moment, and the values are for another.", "This is the lowest state found from seven collinear starts. The list's distances and energies, per Np, are from rougher runs with fewer k-points, on the structure relaxed from parallel spins. With the full k-points, and relaxed only where that promised a gain, the best other state lies within 0.1 meV per Np of it. The list leaves out further states, from +0.2 up."]}}